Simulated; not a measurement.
{"formula": "Cu2GaAlSe2S2", "space_group": "C2", "property": "Pockels effect", "method": {"name": "r²SCAN perturbation theory for χ⁽²⁾, the Raman tensors, the Born charges and the vibrations at Γ, in a clamped cell at 0 K and at low optical frequency", "program": "The DFT code, with our own scripts for combining those by Veithen, Gonze and Ghosez's formula", "known_error": "In our tests on three crystals whose gaps in r²SCAN are under 1.5 eV, CdSe's r was 0.9 times the measured one, GaAs's 1.4 times, and CuCl's had the wrong sign."}, "notes": ["r is in Voigt's notation, with x along a, y along b and z normal to both. Symmetry gives the entries that aren't listed, and all change sign in the inverted crystal.", "Each largest value is over all polarisations of the light and directions of the field. The field's sense, which isn't given, is the one that makes r positive, and its parts' signs follow that.", "A field E changes the refractive index n by −n³rE/2.", "Copper's filled 3d levels lie too high in r²SCAN, which often makes the gap far too narrow, so the electrons' response may be several times too large.", "The electrons' and the ions' parts are given for the six largest entries only.", "The remaining notes are on the crystal's structure and ground state.", "r²SCAN puts Cu's and Ag's filled d levels too high, so such a compound's gap is typically 0.6 to 1.1 eV too narrow, and can close."], "values": {"largest_r_pm_per_V": 1.97, "largest_n3r_pm_per_V": 39.0, "largest_n3r_over_the_permittivity_along_the_field_pm_per_V": 4.1, "of_the_largest_r": {"light_polarised": "at θ = 38° from z and φ = 86° from x", "field": "at θ = 36° from z and φ = 79° from x", "electrons_part_pm_per_V": 1.26, "ions_part_pm_per_V": 0.72, "clamped_permittivity_along_the_field": 9.52, "vibrations_that_give_most": [{"frequency_cm-1": 229, "part_pm_per_V": 0.55, "kinetic_energy": "55% on Se, 33% on Ga and 11% on S"}, {"frequency_cm-1": 328, "part_pm_per_V": -0.34, "kinetic_energy": "81% on S and 14% on Ga"}, {"frequency_cm-1": 155, "part_pm_per_V": 0.25, "kinetic_energy": "45% on Cu, 28% on Se and 19% on Ga"}]}, "r_pm_per_V": {"r43": 1.64, "r32": 1.57, "r61": -1.32, "r12": -1.26, "r22": 0.39, "r41": 0.31, "r52": 0.26, "r63": 0.2}, "electrons_parts_pm_per_V": {"r43": 0.97, "r32": 0.97, "r61": -0.55, "r12": -0.55, "r22": 0.42, "r41": 0.34}, "ions_parts_pm_per_V": {"r43": 0.67, "r32": 0.6, "r61": -0.77, "r12": -0.71, "r22": -0.03, "r41": -0.03}, "refractive_indices_for_light_polarised": {"at θ = 28° from z and φ = 180° from x": 2.7, "along b": 2.707, "at θ = 62° from z and φ = 0° from x": 2.71}}, "structure": {"cell": {"a": 7.705, "b": 10.788, "c": 5.462, "beta": 135.1}, "sites": [["Cu", "2a", 0, 0, 0], ["Cu", "2b", 0, 0.2795, 0.5], ["Ga", "2a", 0, 0.5131, 0], ["Al", "2b", 0, 0.7711, 0.5], ["Se", "4c", 0.2442, 0.1417, 0.9971], ["S", "4c", 0.249, 0.8897, 0.5072]], "relaxed_in": "r²SCAN", "starting_structure": "a calculated one from the Materials Project"}, "ground_state": {"method": "r²SCAN", "program": "dft", "energy_above_hull_meV_per_atom": 30, "magnetic_order": "none"}, "notes_on_the_results": {"notes": ["The electrons' response keeps r²SCAN's own gap, which is about 1.3 eV on its k-mesh, though a mesh can miss the band edges. The cell is clamped, as above its acoustic resonances, so the part that a piezoelectric strain adds is left out.", "The product n³r is largest for about the same light and field as r.", "The ratio of n³r to the clamped permittivity along the field is largest for about the same light and field as r."]}, "run_times": {"this_property": ["r²SCAN DFPT Raman tensors and χ⁽²⁾ with their ground state (8 atoms, 80 k-points, 490-point k-mesh for the density and further k-points of its own for the field's response): 5.0 min on 16 vCPUs (AMD EPYC).", "r²SCAN DFPT Γ-point phonons, permittivity and Born charges with their ground state (8 atoms, 128 k-points, further k-points of its own for the field's response): 93 s on 16 vCPUs (AMD EPYC).", "Together these used 1.7 vCPU-hours."]}}